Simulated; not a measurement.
{"molecule": "GeF4(NMe3)", "what": "The cross section and rate for the ionisation of tetrafluoro(trimethylamine)germanium by electrons, with its polarisability, in the gas", "formula": "C3H9F4GeN", "ligands": {"NMe3": "trimethylamine"}, "about": "Each species is calculated as one molecule in vacuum, in its lowest form found. Molecules are chosen to fill series, and some have never been made.", "series": ["The ions of MF4(NMe3), in the gas", "The ions of GeF4L (L neutral), in the gas"], "method": {"structure": "The lowest form found of the neutral, a singlet, from starts that the learned potential OrbMol-v2 proposed. It was relaxed in ωB97X-D3(BJ), in PySCF.", "cross_section": "The binary-encounter-Bethe (BEB) model of Kim and Rudd (Phys. Rev. A 50, 3954), a formula with no fitted constant, on the binding and kinetic energies of Hartree–Fock orbitals from PySCF 2.15.1. Those are in def2-TZVP. The level with the largest share (97%) of the orbital that ωB97X-D3(BJ)'s ion lacks is moved to ωB97M-V's vertical ionisation energy, as is any that lies above that, and the others keep Hartree–Fock's energies, which are often too deep. The rates depend strongly on those levels, so they're rougher than the peak. It's the total over all the ions that a collision gives, but leaves out excitation followed by autoionisation. Orbitals of like energies are listed together. Atoms beyond Ne have that basis uncontracted, and SBKJC core potentials, after Huo and Kim (Chem. Phys. Lett. 319, 576). Ionisation from those cores is left out.", "on_G₀W₀'s_levels": "The same sum, on ωB97X-D3(BJ)'s orbitals in that basis, with their binding energies from PySCF's G₀W₀ (density-fitted, by analytic continuation), and with no level moved. Each estimates a band of the photoelectron spectrum, without spin–orbit coupling, though beyond about 20 eV a real band often breaks up into satellites. Levels that DFT puts deeper than 40 eV only keep DFT's energies, and are marked so. A level's make-up is Löwdin's, in the free atoms' orbitals.", "dipole_and_polarisability": "ωB97M-V without its VV10 term, in PySCF, with all electrons in x2c-TZVPPall and diffuse functions. The polarisability is the electronic part alone, from the dipole in small static fields."}, "checks_against_measurements": ["On 13 measured peak cross sections of main-group molecules (etchants, CO2 and halides of Si, Ga, Ge and Sn), BEB on Hartree–Fock's levels is off by a mean of 1.54 Å² (20.6%), and it misses the limits that were set beforehand (20% in values, 50% in their differences, and 85% of those with the right sign). Its mean signed error is -9.8%, and its largest is 3.71 Å². Its differences between related molecules are 38% off, and 10 of the 11 that are clearly not zero have the right sign. On those 13, BEB on G₀W₀'s levels is off by 22.7%, and misses the limits too. On 7 more (alcohols, oxides of nitrogen and C2H2), which are too few to judge, the two are off by 12.5% and 20.6%, or 16.1% and 19.5% with a rough value for SiMe4.", "The rates, and the cross sections away from the peak, aren't checked.", "On 240 measured photoelectron bands up to 20 eV, of 50 small closed-shell molecules with no metal (matched in order), G₀W₀ is off by a mean of 0.24 eV (1.6%) and at most 1.0 eV, which passes the limit of 3% that was set beforehand. On 58 measured first bands of closed shells, many with heavy atoms, G₀W₀ is off by a mean of 0.15 eV (1.3%) and at most 0.5 eV, which passes the limit of 3% that was set beforehand. Radicals' aren't checked.", "On 16 measured polarisabilities (of hydrides, halides, three metallocenes and OsO4), ωB97M-V is off by a mean of 0.31 Å³ (3.6%), which passes the limit of 6% that was set beforehand, as do its trends. It had no case like this one, so this counts as unchecked."], "vertical_ionisation_energy_eV": {"ωB97M-V": 11.45, "PBE0-D3(BJ)": 11.23, "r²SCAN-D4": 10.97, "B2GP-PLYP-D3(BJ)": 11.52}, "Hartree–Fock_orbitals_[binding_eV,kinetic_eV,electrons]": [[13.0, 47.9, 2, "moved to the ionisation energy"], [15.0, 37.5, 4], [15.3, 32.4, 2], [16.0, 84.0, 4], [16.1, 35.7, 4], [16.3, 85.5, 2], [17.2, 79.2, 6], [17.5, 62.0, 2], [17.6, 74.0, 4], [18.8, 39.8, 4], [18.9, 72.0, 4], [19.9, 45.9, 2], [21.7, 55.5, 2], [23.9, 38.7, 2], [27.2, 37.0, 4], [35.4, 47.1, 2], [41.2, 105.4, 2], [42.5, 102.2, 6], [307.2, 435.9, 6], [426.0, 602.0, 2], [714.7, 1013.4, 8]], "BEB_cross_section_Å²": {"12 eV": 0.0402, "15 eV": 0.271, "20 eV": 2.27, "30 eV": 7.27, "50 eV": 12.5, "70 eV": 14.5, "100 eV": 15.1, "200 eV": 13.2, "500 eV": 8.35, "1000 eV": 5.22}, "its_peak": {"eV": 98, "Å²": 15.1}, "BEB_rate_coefficient_for_Maxwellian_electrons_m³_per_s": {"kT = 2 eV": {"value": 6.3e-17, "with_the_methods'_highest_and_lowest_ionisation_energies": [6.1e-17, 7.5e-17]}, "kT = 3 eV": {"value": 8.5e-16, "with_the_methods'_highest_and_lowest_ionisation_energies": [8.4e-16, 9.3e-16]}, "kT = 5 eV": {"value": 8.9e-15, "with_the_methods'_highest_and_lowest_ionisation_energies": [8.9e-15, 9.3e-15]}, "kT = 10 eV": {"value": 6.8e-14, "with_the_methods'_highest_and_lowest_ionisation_energies": [6.8e-14, 7e-14]}}, "on_G₀W₀'s_levels": {"G₀W₀_levels_[binding_eV,kinetic_eV,electrons,make-up]": [[11.9, 54.0, 2, "46% N 2p"], [13.7, 87.4, 4, "96% F 2p"], [14.3, 46.2, 4, "40% C 2p, 24% H 1s"], [14.3, 60.8, 2, "51% F 2p, 29% C 2p"], [14.3, 87.9, 2, "97% F 2p"], [15.0, 56.4, 2, "49% F 2p, 29% C 2p"], [15.0, 72.7, 8, "76% F 2p"], [15.6, 42.9, 4, "44% C 2p, 28% F 2p"], [15.7, 66.2, 2, "69% F 2p"], [16.8, 69.5, 4, "80% F 2p"], [17.4, 33.9, 4, "46% C 2p, 22% H 1s"], [18.1, 42.3, 2, "31% F 2p, 29% C 2p"], [19.6, 51.3, 2, "41% F 2p"], [21.5, 39.3, 2, "31% H 1s, 23% C 2s"], [24.3, 38.2, 4, "46% C 2s, 29% H 1s"], [30.4, 48.4, 2, "45% N 2s, 23% C 2s"], [35.2, 106.4, 2, "91% F 2s"], [36.4, 102.0, 6, "86% F 2s"], [281.2, 435.5, 6, "99% C 1s", "DFT's"], [394.8, 601.5, 2, "100% N 1s", "DFT's"], [673.0, 1012.9, 8, "100% F 1s", "DFT's"]], "BEB_cross_section_Å²": {"12 eV": 0.003, "15 eV": 0.391, "20 eV": 3.43, "30 eV": 9.15, "50 eV": 14.9, "70 eV": 16.9, "100 eV": 17.5, "200 eV": 15.1, "500 eV": 9.45, "1000 eV": 5.89}, "its_peak": {"eV": 94, "Å²": 17.5}, "BEB_rate_coefficient_for_Maxwellian_electrons_m³_per_s": {"kT = 2 eV": 8.5e-17, "kT = 3 eV": 1.2e-15, "kT = 5 eV": 1.2e-14, "kT = 10 eV": 8.6e-14}, "agreement": "Its first level, at 11.95 eV, is 4% above ωB97M-V's vertical ionisation energy. Its peak is 16% above that on Hartree–Fock's levels, and its rate at kT = 3 eV is 41% above theirs."}, "in_ωB97M-V": {"dipole_moment_D": 7.03, "mean_polarisability_Å³": 11.1}, "atoms_in_ωB97X-D3(BJ)_Å": "Ge 0.000 0.000 0.000; F 0.987 -0.132 1.424; F -0.938 -1.417 0.337; F -1.363 1.078 0.005; F 0.618 -0.587 -1.514; C 0.681 2.340 -1.683; N 1.141 1.734 -0.411; C 2.573 1.370 -0.529; C 0.973 2.714 0.689; H 0.807 1.614 -2.495; H -0.378 2.606 -1.594; H 1.274 3.244 -1.898; H 2.696 0.643 -1.340; H 3.167 2.273 -0.747; H 2.912 0.924 0.413; H 1.568 3.616 0.475; H -0.087 2.982 0.775; H 1.311 2.263 1.629", "run_times": ["ωB97X-D3(BJ) relaxations of a neutral species, with its vibrations, and its single points in four functionals and with spin–orbit coupling, and its ions at that structure, its Hartree–Fock orbitals and its dipole in small fields, in PySCF (18 atoms): 974 s on 8 vCPUs (AMD EPYC).", "ωB97X-D3(BJ) single points of a neutral and its cation, with the neutral's Hartree–Fock orbitals and G0W0 levels, in PySCF (18 atoms): 131 s on 8 vCPUs (AMD EPYC)."]}